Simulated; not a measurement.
{"formula": "BaSrTeSe", "space_group": "R3m", "property": "lattice thermal conductivity", "of": {"temperature_K": 300}, "method": {"name": "the phonons' Boltzmann equation with three-phonon, four-phonon and isotope scattering, and wave-like tunnelling between branches, on forces from r²SCAN+rVV10", "program": "The DFT code, phono3py 4.13 and FourPhonon 1.3, with our own scripts for the force constants", "known_error": "In our test of r²SCAN near 300 K on 44 crystals that are bonded in three dimensions, it lay typically 13% above single crystals' measured values and 50% above polycrystals', and one in ten was off by a factor of 2."}, "notes": ["Ba and Sr are ordered here on sites with like surroundings, over which a real sample may mix them at random. The conductivity is the ordered model's. Scattering by disorder is left out, so the disordered alloy's may be several times lower, above all where it mixes unlike masses.", "The conductivity is a mean over directions, for the perfect lattice as it is at 0 K, whether or not that survives to this temperature.", "The force constants were fitted to the forces in 150 randomly displaced supercells, with Born charges found by perturbation theory with r²SCAN.", "The strongest bonds set the cubic forces' share, which says little of a loosely held atom.", "The carriers' medians are weighted by the heat that each mode carries, and that of the free path needn't be the product of the other two. These medians follow whichever modes still carry the heat, so more scattering can raise them.", "Branches are counted from the lowest at each wavevector.", "The phonons' mesh has 3,249 wavevectors, and a listed mode's share of the heat is that of all its equivalent wavevectors together. The modes nearest Γ also stand for the longer waves that the mesh misses, so their shares, and those of the lowest frequencies, depend on the mesh.", "Tunnelling between branches is in the conductivity, and is left out of the shares of the heat and of the medians.", "The grains' walls are taken to scatter every phonon. The values by axis within one grain include tunnelling.", "Wavevectors q are in the reciprocal axes of the conventional cell.", "The values leave out spin–orbit coupling.", "The remaining notes are on the crystal's structure and ground state.", "The gap in r²SCAN+rVV10 is typically 20 to 30% too narrow, by our tests.", "With spin–orbit coupling a gap in r²SCAN+rVV10 is usually too narrow, so it needn't be nearer the real one than the gap without."], "values": {"conductivity_W_per_m_K": 5.2, "conductivity_by_axis_W_per_m_K": {"a": 5.0, "b": 5.0, "c": 5.6}, "isotopically_pure_conductivity_W_per_m_K": 5.3, "conductivity_in_100_nm_grains_W_per_m_K": 3.7, "conductivity_by_axis_within_one_100_nm_grain_W_per_m_K": {"a": 3.6, "b": 3.6, "c": 3.9}, "frequency_below_which_heat_is_carried_in_100_nm_grains_cm-1": {"50%": 58, "90%": 101}, "percent_of_heat_by_the_lowest_three_branches_in_100_nm_grains": 63, "lattice_thermal_diffusivity_mm2_per_s": 4.7, "isochoric_heat_capacity_MJ_per_m3_K": 1.11, "heat_carriers": {"median_free_path_nm": 28, "median_speed_km_per_s": 1.7, "median_lifetime_ps": 14, "percent_of_heat_capacity_that_carries_half_the_heat": 5.6}, "frequency_below_which_heat_is_carried_cm-1": {"50%": 52, "90%": 97}, "percent_of_heat_by_frequency_cm-1": {"0 to 20": 11, "20 to 40": 24, "40 to 60": 27, "60 to 80": 15, "80 to 100": 15, "100 to 120": 4, "over 120": 4}, "percent_of_heat_by_branch": {"1": 30, "2": 23, "3": 18, "4": 7, "5": 11, "6": 4, "7 to 12": 7}, "modes_that_carry_the_most_heat": [{"branch": 1, "at": "q = (1/19, 1/19, 0)", "equivalent_wavevectors": 6, "frequency_cm-1": 13, "speed_km_per_s": 1.8, "lifetime_ps": 320, "percent_of_heat": 1.4}, {"branch": 1, "at": "q = (0, 1/19, 1/3)", "equivalent_wavevectors": 6, "frequency_cm-1": 12, "speed_km_per_s": 1.9, "lifetime_ps": 190, "percent_of_heat": 1.3}, {"branch": 1, "at": "q = (1/19, 1/19, 2/3)", "equivalent_wavevectors": 12, "frequency_cm-1": 22, "speed_km_per_s": 1.7, "lifetime_ps": 160, "percent_of_heat": 1.2}, {"branch": 1, "at": "q = (1/19, 0, 1/3)", "equivalent_wavevectors": 6, "frequency_cm-1": 12, "speed_km_per_s": 1.9, "lifetime_ps": 170, "percent_of_heat": 1.0}, {"branch": 2, "at": "q = (1/19, 0, 1/3)", "equivalent_wavevectors": 6, "frequency_cm-1": 12, "speed_km_per_s": 2.1, "lifetime_ps": 140, "percent_of_heat": 1.0}, {"branch": 3, "at": "q = (1/19, 0, 0)", "equivalent_wavevectors": 6, "frequency_cm-1": 16, "speed_km_per_s": 4.0, "lifetime_ps": 36, "percent_of_heat": 1.0}, {"branch": 3, "at": "q = (0, 0, 1/3)", "equivalent_wavevectors": 2, "frequency_cm-1": 17, "speed_km_per_s": 3.5, "lifetime_ps": 110, "percent_of_heat": 1.0}, {"branch": 3, "at": "q = (0, 1/19, 1/3)", "equivalent_wavevectors": 6, "frequency_cm-1": 24, "speed_km_per_s": 3.6, "lifetime_ps": 32, "percent_of_heat": 0.7}], "heat_capacity_weighted_anharmonic_linewidth_percent_of_frequency": 0.96, "cubic_forces_at_classical_thermal_displacements_percent_of_harmonic": 19, "four_phonon_percent_of_heat_carrying_phonons_scattering": 13, "tunnelling_percent_of_conductivity": 1}, "structure": {"cell": {"a": 4.682, "c": 23.055}, "sites": [["Ba", "3a", 0, 0, 0], ["Sr", "3a", 0, 0, 0.49], ["Te", "3a", 0, 0, 0.2403], ["Se", "3a", 0, 0, 0.749]], "relaxed_in": "r²SCAN+rVV10", "starting_structure": "a calculated one from the Alexandria database"}, "ground_state": {"method": "r²SCAN+rVV10", "program": "dft", "energy_above_hull_meV_per_atom": 39, "magnetic_order": "none"}, "notes_on_the_results": {"notes": ["The conductivity would be 21% higher without four-phonon scattering, and 4% lower in the relaxation-time approximation.", "Our own correction for the longest sound waves, which phono3py's mesh samples poorly, gives 4% of the conductivity.", "By the fitted force constants, the lowest optical mode at Γ is 83 cm⁻¹, moving the atoms mostly perpendicular to c, with 59% of its kinetic energy on Ba, 28% on Sr and 12% on Te; and the lowest mode of the waves that double the cell, at q = (0, 0, 3/2), is 48 cm⁻¹, moving the atoms mostly perpendicular to c, with 54% of its kinetic energy on Ba and 37% on Te. A mode can be low because its atoms are heavy, so these shares needn't show which atom is held most loosely.", "A separate calculation of its harmonic spectrum, by frozen waves, found no imaginary mode at its own wavevectors."]}, "run_times": {"this_property": ["Drawing of randomly displaced supercells: 1 s on 4 vCPUs (Intel Xeon).", "r²SCAN+rVV10 single point, 102 runs: from 12 s (16 atoms, 2×2×2 k-mesh) to 72 s (24 atoms, 2×2×2 k-mesh) on 4 vCPUs (Intel Xeon), summing to 50 min.", "r²SCAN+rVV10 single point, 52 runs: from 6 s (32 atoms, 2×2×2 k-mesh) to 32 s (32 atoms, 18 k-points) on 16 vCPUs, summing to 13 min.", "r²SCAN DFPT permittivity and Born charges with their ground state (4 atoms, 108 k-points, further k-points of its own for the field's response): 67 s on 4 vCPUs (Intel Xeon).", "phono3py and FourPhonon, phonon Boltzmann transport with three-phonon scattering and randomly sampled four-phonon processes, after a fit of force constants to given forces (4 atoms, 3,249 three-phonon q-points): 2.4 min on 16 vCPUs (AMD EPYC).", "Together these used 7.5 vCPU-hours."]}}